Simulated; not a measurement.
{"formula": "TiGeSb", "space_group": "P4/nmm", "property": "electron–phonon coupling and superconductivity", "method": {"name": "Harmonic phonons and their coupling to the electrons by linear response in r²SCAN, without spin–orbit coupling, and then the isotropic Eliashberg equations, with an assumed μ* of 0.13, the conventional value (arXiv:cond-mat/9604124), which we take at the phonons' root mean square energy", "program": "dft", "known_error": "In our tests on 39 superconductors it gave 0.3 to 5.5 times the measured transition temperature, and typically 1.3 times, on 20 its λ was typically 1.5 times the value inferred from experiment, and a few metals that hardly superconduct, or don't, got transitions of up to 12 K."}, "notes": ["The mesh of phonons stands for a supercell 11 Å wide. The electrons' smearing of 0.4 eV, with which the phonons were calculated, can hide a weak charge-density wave. For the sums over the Fermi surface, the phonons and their coupling were interpolated onto a much denser mesh.", "A transition temperature of zero means that none was found down to 0.1 K."], "caution": "Some of these results are doubtful; see the notes after them.", "values": {"electron_phonon_coupling_lambda": 0.34, "lambda_by_the_element_that_moves": {"Ti": 0.13, "Ge": 0.08, "Sb": 0.13}, "three_lowest_branches_share_of_lambda_percent": 24, "most_strongly_coupled_share_of_the_zone_that_gives_half_of_lambda_percent": 45, "superconducting_temperature_K": 0.0, "superconducting_temperature_at_other_mu_star_K": {"0.10": 0.32, "0.16": 0}, "superconducting_temperature_anisotropic_K": 0.0, "sommerfeld_coefficient_with_phonon_enhancement_mJ_per_K2_per_mol_of_formula_units": 3.9, "states_of_both_spins_at_fermi_level_per_eV_per_atom": 0.41, "plasma_energy_eV": 4.1, "root_mean_square_fermi_speed_1e6_m_per_s": 0.54, "coupling_weighted_logarithmic_mean_phonon_energy_meV": 20, "coupling_weighted_root_mean_square_phonon_energy_meV": 23, "lambda_times_mean_square_phonon_energy_meV2": 180, "phonon_energy_below_which_half_of_lambda_lies_meV": 19, "highest_phonon_energy_meV": 33}, "structure": {"origin_choice": 2, "cell": {"a": 3.7, "c": 8.246}, "sites": [["Ti", "2c", 0.25, 0.25, 0.247], ["Ge", "2a", 0.75, 0.25, 0], ["Sb", "2c", 0.25, 0.25, 0.6161]], "relaxed_in": "r²SCAN", "starting_structure": "a measured one from the Crystallography Open Database"}, "ground_state": {"method": "r²SCAN", "program": "dft", "energy_above_hull_meV_per_atom": 0, "magnetic_order": "none"}, "notes_on_the_results": {"notes": ["With an eighth of the points on the mesh for the Fermi surface, λ comes out within 1%. The full mesh's density of states is within 3% of the converged one. The phonons' own mesh wasn't refined. At q = (0.5, 0, 0), q = (0.5, 0, 0.5), q = (0.5, 0.5, 0) and q = (0.5, 0.5, 0.5) in the reciprocal axes of the cell that is given, where a distortion would double the primitive cell, the phonons are merely interpolated, so an instability there could be missed."]}, "run_times": {"this_property": ["r²SCAN single point, 2 runs (6 atoms): 4 s (72 k-points) and 17 s (768 k-points) on 4 vCPUs (Intel Xeon).", "r²SCAN relaxation (6 atoms, 300 k-points, 3 steps): 12 s on 4 vCPUs (Intel Xeon).", "r²SCAN DFPT electron–phonon coupling with its ground state, Boltzmann resistivity and Eliashberg equations (6 atoms, 486 k-points, 18-point q-mesh, 9,216-point fine k- and q-mesh): 16 min on 60 vCPUs (Intel Xeon).", "Together these used 16 vCPU-hours."]}}